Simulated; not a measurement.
{"film": "amorphous In–Zn oxide (In:Zn = 1:3)", "defect": "one H in an oxygen vacancy", "method": "Plane-wave PAW DFT in VASP 6.6.1, with the potentials In_d, Ga_d_GW, Zn, O and H, at 450 eV, in a periodic amorphous cell of about 72 metal atoms, made self-consistent at the one k-point (¼, ¼, ¼). Each run begins with a rough one in PBEsol, which in a charged cell gives a BRMIX warning, as it starts from neutral atoms. Every run is a single point at a structure that r²SCAN relaxed in our DFT code, in a cell that a learned potential had quenched. A defect's structure is a minimum from a search about one site. It needn't be the lowest there, nor its charge the stable one. The cell has one defect for about 100 O, and a uniform background cancels any charge. Its O are matched to the perfect film's by the least movement, which also names any vacant site, and a distance from the defect is from the nearest of that site and its H. r²SCAN and LAK are meta-GGAs, and HSE06 is a screened hybrid. A shift is a core electron's binding energy, as XPS sees it, less its element's mean in the perfect cell. An initial-state shift has no hole, and is that of the depth of r²SCAN's 1s level, for the metals too. A shift with the hole comes from the cost in total energy of taking an electron from one atom's O 1s, In 3d, Ga 2p or Zn 2p shell and out of the cell, while the valence electrons relax, without spin, and the atoms and the other core electrons are held. That cost less the 1s level's depth is set against its mean over eight O, or two atoms of that metal, drawn at random from the perfect cell, and the difference is added to the initial-state shift. A defect's cell is aligned with the perfect one on the levels of the half of the atoms that lie furthest from the defect. The atoms described are any hydroxyl's O, the nearest metal to any H on metal and, where electrons are trapped, the nearby metal or pair of metals whose spheres gain most s electrons in r²SCAN. Beside an H, those must also match the metals that hold the electrons in our DFT code. If that leaves no O or no metal, the most changed one is added, which is that within 4 Å whose 1s level the defect moves most, up or down. In, Ga and Zn count as bonded to O within 2.65, 2.35 and 2.5 Å, and to H within 2.45, 2.2 and 2.25, and H to O within 1.3.", "film's_making": "The film is modelled by 7 cubic, periodic and stoichiometric cells of 153 atoms, with no surface and no hydrogen of their own. A learned potential cooled each from a melt, at 30 K/ps from 1,900 to 700 K, at no pressure. Most compositions were cooled more slowly, but those like this one then tend to crystallise. 3 more of this film's cells were dropped for beginning to crystallise. r²SCAN relaxed the cells to zero pressure, though a cube keeps a shear stress of about 1 GPa, and aged them: it put a vacancy (neutral, and +2) or a proton at each O, or a hydride beside each metal atom, relaxed, undid that and relaxed again, and kept any form that was over 0.04 eV lower with no O–O or metal–metal bond. A wider search can still find lower ones. A sputtered or ALD film isn't made so, and its structure may differ.", "known_errors": "An initial-state shift can have the wrong sign beside a defect: in our first 450 or so defects, r²SCAN's hole added 0.4 to 1.0 eV at a hydroxyl, and took 0.3 to 1.0 eV from a metal with trapped electrons, 0.2 ± 0.1 from a hydride's metal and 0.1 ± 0.2 from an O beside a vacancy. Beside a charged defect that was alone, with no free carriers, the shifts would be roughly 0.2 eV higher for each positive charge and lower for each negative one, which can be 100% of them, and that isn't added. The few drawn atoms leave the zero of the shifts with a hole unsure by about 0.04 eV, or 8% of a shift of 0.5 eV. In five defects' cells, a cutoff of 600 eV or four k-points moved r²SCAN's shifts by at most 0.01 eV, or 2% of their mean size. Between gases, such shifts were within about 5% of those of PySCF with all electrons, though each metal had only two or three gases. No larger cell was tried, and no second code has repeated a film.", "lab_check": "Against hydroxyls' measured O 1s shifts in eight crystalline hydroxides and oxyhydroxides, r²SCAN's were 14% (0.16 eV) off on average, mostly too small, which passes our bar of 25%. LAK's and HSE06's were 12% off. In amorphous InGaZnO₄, ZnGa₂O₄ and ZnAl₂O₄, seven separations of O 1s from a metal's line, less the same in that metal's own oxide, were 92% (0.23 eV) off in r²SCAN, which misses that bar, though the sources themselves scatter by 0.1 to 0.3 eV. The shifts of metal–metal bonds in GaSe and InSe had the right sign and were 33% too small, but are too few for a test. No shift at a vacancy or a hydride was checked.", "series": "XPS shifts: single H atoms in oxygen vacancies in amorphous In–Zn oxide (In:Zn = 1:3)", "cell": {"name": "cell 5, site 112", "atoms_with_no_defect": "In18 Zn54 O81", "side_Å": 12.4, "film's_density_g/cm³": 6.03}, "charge": "+1", "hydrogen_is": "H on metal", "metals_about_the_vacant_site_in_the_perfect_film": "InZn3", "atoms_within_4_Å_of_the_defect_or_described_below,_by_their_numbers_in_this_cell,_xyz_in_Å": "the vacant site: -0.04 0.09 0.15; H 152: 0.00 0.00 0.00; Zn 24: 0.03 1.18 -1.09; Zn 22: 0.65 -1.93 -0.15; In 4: -1.65 -0.47 1.55; Zn 49: 0.89 1.93 1.49; O 116: -0.12 -2.00 1.75; O 138: -0.65 1.27 2.44; O 105: 2.49 -1.23 -0.39; O 100: -2.72 1.06 0.66; O 123: 2.51 1.25 0.89; O 150: -1.46 0.89 -2.36; O 127: -0.55 -2.38 -1.66; O 83: -0.86 2.97 -0.90; Zn 48: -1.31 -0.99 -2.71; Zn 57: 2.92 0.63 -1.07; Zn 66: 2.73 -0.55 1.63; O 89: 1.61 1.97 -1.96; O 129: -2.66 -2.42 0.68; In 6: -2.79 2.07 -1.31; Zn 28: -2.24 2.51 1.88; O 136: 1.91 -0.51 3.45", "atoms": [{"line": "O 1s of atom 116", "is": "the most changed O within 4 Å", "neighbours_(and_how_many_O_each_metal_has)": "Zn at 2.06 Å (4 O), Zn at 2.08 Å (4 O), In at 2.13 Å (4 O), In at 2.17 Å (5 O)", "from_the_defect_Å": 2.64, "in_the_perfect_film": "Zn at 2.01 Å (4 O), In at 2.08 Å (4 O), Zn at 2.14 Å (5 O), In at 2.21 Å (6 O)", "moved_from_there_Å": 0.12, "initial-state_shift_in_r²SCAN_eV": 0.71, "of_which_the_change_from_the_perfect_film_eV": 0.54, "shift_with_the_hole_eV": {"r²SCAN": 0.52, "LAK": 0.55, "HSE06": 0.6}}, {"line": "Zn 2p of atom 24", "is": "the nearest metal to an H on metal", "neighbours": "O at 1.97, 1.98 and 2.00 Å; H at 1.61 Å; nearest metal Zn at 2.82 Å", "from_the_defect_Å": 1.61, "in_the_perfect_film": "O at 1.88, 1.96, 2.00 and 2.02 Å; nearest metal Zn at 2.81 Å", "moved_from_there_Å": 0.28, "initial-state_shift_in_r²SCAN_eV": 1.08, "of_which_the_change_from_the_perfect_film_eV": 0.72, "shift_with_the_hole_eV": {"r²SCAN": 0.6, "LAK": 0.59, "HSE06": 0.61}}], "other_atoms_within_4_Å": {"columns": "the atom (and its neighbours), its distance from the defect in Å, its initial-state shift in r²SCAN, and the change in that from the perfect film, in eV", "rows": ["Zn 22 (4 O and 1 H, was 5 O) 2.04 0.14 0.54", "In 4 (5 O and 1 H, was 6 O) 2.20 0.70 0.51", "Zn 49 (3 O, was 4 O) 2.46 0.88 0.71", "O 138 (In2Zn2) 2.65 0.59 0.42", "O 105 (Zn4) 2.80 0.02 0.20", "O 100 (In2Zn2) 2.89 0.04 0.13", "O 123 (Zn4) 2.90 0.04 0.29", "O 150 (In2Zn2) 2.91 -0.21 -0.20", "O 127 (Zn4) 2.95 -0.10 0.18", "O 83 (In2Zn2) 3.16 0.19 0.15", "Zn 48 (4 O) 3.17 -0.17 -0.11", "Zn 57 (5 O) 3.17 -0.13 0.06", "Zn 66 (4 O) 3.21 0.00 0.04", "O 89 (In3Zn2) 3.21 0.17 0.01", "O 129 (In2Zn2) 3.66 0.45 0.14", "In 6 (5 O) 3.68 -0.08 0.03", "Zn 28 (4 O) 3.69 0.36 0.16", "O 136 (InZn3) 3.88 -0.08 0.07"]}, "initial-state_shifts_in_r²SCAN_of_the_cell's_80_O": {"mean_change_from_the_perfect_film_of_the_11_within_4_Å_eV": 0.17, "greatest_eV": {"here": 0.99, "at_the_same_sites_in_the_perfect_film": 0.92}, "number_over_+0.8_eV": {"here": 1, "at_the_same_sites_in_the_perfect_film": 1}}, "rough_addition_to_the_shifts_beside_the_defect_if_it_were_alone,_with_no_background_or_free_carriers,_as_a_point_charge_in_the_film's_calculated_static_permittivity_eV": 0.2, "mean_seconds_for_one_hole_on_16_vCPUs,_with_the_last_two_starting_from_r²SCAN's_orbitals": {"the start in PBEsol": 200, "r²SCAN": 357, "LAK": 590, "HSE06": 1851}, "run_times": ["r²SCAN ground state, with core levels and field gradients, in VASP, 2 runs (153 atoms): 434 to 571 s each on 16 vCPUs (AMD EPYC, Intel Xeon).", "single points with a core hole in r²SCAN, then LAK, then HSE06, in VASP, 2 runs (153 atoms): 2,474 to 3,528 s each on 16 vCPUs (AMD EPYC, Intel Xeon).", "LAK ground state, with core levels and field gradients, in VASP (153 atoms): 444 s on 16 vCPUs (Intel Xeon).", "HSE06 ground state, with core levels and field gradients, in VASP (153 atoms): 2,076 s on 16 vCPUs (AMD EPYC)."]}